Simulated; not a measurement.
{"formula": "K2PmBiSe4", "space_group": "P2/m", "property": "refractive index and optical absorption", "method": {"name": "r²SCAN+rVV10 by independent particles, moved to HSE06's gap, without excitons, local fields, phonons or spin–orbit coupling", "program": "Our DFT code (and our DFT code for the ground state's spin–orbit coupling)", "known_error": "We have no test with 4f electrons held in the core, and in our tests on 54 other crystals with direct gaps over 1.2 eV, it missed the refractive index measured below the gap by 3% on average."}, "notes": ["If p, d or f levels of Bi form a band edge, spin–orbit coupling mixes them, which can shrink the spread between polarisations. The 4f electrons of Pm are held in the core, so every transition from or to them is missing, and the real crystal can absorb light below these onsets.", "The onsets share the error of HSE06's gap. In our tests on 56 compounds of Tl, Pb or Bi, HSE06 without spin–orbit coupling missed the measured gap by 0.5 eV on average, and was usually too wide.", "Coordinates of k are in the reciprocal axes of the conventional cell.", "The remaining notes are on the crystal's structure and ground state.", "Pm is calculated as trivalent, with its 4f electrons held in the core, so their moment and levels are left out. Its PAW file is pslibrary's, regenerated with an added f projector that was set by agreement with VASP.", "Without spin–orbit coupling, the gap in r²SCAN+rVV10 of a compound of Pb, Bi or Po can be far wider than the real one, as it is in PbTe and Bi₂Te₃.", "With spin–orbit coupling a gap in r²SCAN+rVV10 is usually too narrow, so it needn't be nearer the real one than the gap without."], "structure": {"cell": {"a": 7.419, "b": 4.27, "c": 7.968, "beta": 107.97}, "sites": [["K", "1a", 0, 0, 0], ["K", "1e", 0.5, 0.5, 0], ["Pm", "1f", 0, 0.5, 0.5], ["Bi", "1g", 0.5, 0, 0.5], ["Se", "2m", 0.2372, 0, 0.7135], ["Se", "2n", 0.2608, 0.5, 0.2851]], "relaxed_in": "r²SCAN+rVV10", "starting_structure": "a calculated one from the Alexandria database"}, "values": {"refractive_index_at_long_wavelengths": 2.61, "electronic_permittivity": 6.8, "refractive_index_at_589_nm": 2.89, "refractive_index_at_589_nm_by_polarisation": {"nearly perpendicular to the ab plane": 2.65, "at 5° from a": 2.97, "along b": 3.03}, "birefringence_at_long_wavelengths": 0.236, "birefringence_at_589_nm": 0.377, "abbe_number": null, "onset_of_direct_absorption_at_1_per_μm_eV": 2.73, "onset_above_band_gap_eV": 0.24, "onset_of_direct_absorption_at_10_per_μm_eV": 3.19, "direct_absorption_at_589_nm_per_μm": 0, "efficiency_of_an_ideal_solar_cell_0.5_μm_thick_by_direct_absorption_percent": 8.5}, "ground_state": {"method": "r²SCAN+rVV10", "program": "Our DFT code, and our DFT code for spin–orbit coupling", "energy_above_hull_meV_per_atom": 1, "magnetic_order_without_4f_moments": "none"}, "notes_on_the_results": {"notes": ["Every transition is moved up by 0.32 eV, which makes the least direct gap 2.56 eV, as in HSE06. The band gap in HSE06 is 2.50 eV, and without phonons nothing is absorbed between the two.", "The transition across r²SCAN+rVV10's least direct gap, at the zone-boundary point k = (0.5, 0, 0), is allowed: its Kane energy 2|p|²/m is 1.42 eV, as a mean over polarisations.", "Some polarisation reaches 1 per μm at 2.58 eV, and at 2.99 eV all of them do, a spread of 0.41 eV. The first polarisation lies nearly perpendicular to the bc plane and the last at 16° from c, 72° apart.", "Up to 10 eV, the mean ε₂, smoothed by 0.1 eV, has peaks of 13 at 3.7 eV, 13 at 4.4 eV and 6.4 at 6.5 eV.", "The mean index rises by 0.3028 from 656 to 486 nm, for an Abbe number of 6.2, which doesn't count, since the crystal absorbs at or near those wavelengths.", "The mean indices, the absorption, its onsets and the efficiency are from n and k averaged over the three principal polarisations, whose permittivities are the eigenvalues of the complex tensor. The electronic permittivity is the mean of those eigenvalues in the static limit, and so needn't be the mean index squared.", "Sunlight (AM1.5G) offers 6.3 mA/cm² above the band gap of 2.50 eV, of which a film 500 nm thick on a mirror, with no reflection at its front, absorbs 4.2 by direct transitions. With only the radiative loss of a perfect absorber with that gap, a film's efficiency would be 8.5%.", "Spin–orbit coupling, which is left out, narrows the least direct gap by an estimated 0.52 eV, and may move the onsets by as much. The absorption at 589 nm could then be much stronger. A solar cell's efficiency could be far from this one. That estimate is from r²SCAN's gaps with and without the coupling, in our DFT code.", "The remaining notes are on the crystal's structure and ground state.", "The earlier builds can't add it with PAW files that hold 4f electrons in the core. The two runs' gaps are 1.72 eV with the coupling and 2.22 eV without it, and the gap that is given adds that change to the ground state's own."]}, "run_times": {"this_property": ["Our DFT code, HSE06 single point with band energies (8 atoms, 48 k-points, bands at 4 k-points): 93 s on 16 vCPUs (Intel Xeon).", "Our DFT code, r²SCAN+rVV10 single point with independent-particle optics (8 atoms, 72 k-points, 36-point k-mesh for the optics, 102 bands, k·p interpolation between the k-points): 2.1 min on 4 vCPUs (Intel Xeon).", "Our DFT code, r²SCAN+rVV10 single point with independent-particle optics (8 atoms, 72 k-points, 1 k-point for the optics, 21 empty bands): 39 s on 4 vCPUs (Intel Xeon).", "Together these used 36 vCPU-minutes."]}}